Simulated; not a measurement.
{"formula": "ScMg2ZrAg2Au2", "space_group": "P-4m2", "property": "plasma frequency and Fermi velocity", "method": {"name": "r²SCAN", "program": "The DFT code and BoltzTraP2 26.3.1", "known_error": "In our tests on 28 metals, its plasma frequencies missed the measured ones by 13% in the median and were mostly too high, most of all in the magnets Fe and FeSn, at 1.7 and 2.6 times the measured."}, "notes": ["BoltzTraP2 interpolated the bands from 354 irreducible k-points. The sums over the Fermi surface are at 300 K, without spin–orbit coupling. The plasma frequency is Drude's, unscreened. All electrons are taken to have one mean free path λ, which isn't calculated. Correlations that make electrons heavier are left out."], "values": {"plasma_frequency_eV": 4.6, "rms_fermi_velocity_1e5_m_per_s": 4.96, "resistivity_times_mean_free_path_1e-16_ohm_m2": 12.5, "lowest_plasma_frequency_eV": 4.55, "highest_plasma_frequency_eV": 4.71, "resistivity_times_mean_free_path_along_best_axis_1e-16_ohm_m2": 12.1, "resistivity_times_mean_free_path_along_worst_axis_1e-16_ohm_m2": 12.7}, "structure": {"cell": {"a": 4.734, "c": 6.663}, "sites": [["Sc", "1a", 0, 0, 0], ["Mg", "1b", 0.5, 0.5, 0], ["Mg", "1d", 0, 0, 0.5], ["Zr", "1c", 0.5, 0.5, 0.5], ["Ag", "2g", 0, 0.5, 0.2483], ["Au", "2g", 0, 0.5, 0.745]], "relaxed_in": "r²SCAN", "starting_structure": "a calculated one from the Open Quantum Materials Database"}, "ground_state": {"method": "r²SCAN", "program": "dft", "energy_above_hull_meV_per_atom": 3, "magnetic_order": "none"}, "notes_on_the_results": {"notes": ["The plasma frequency is 4.55 eV in the ab plane and 4.71 along c, with a root mean square of 4.60. On their own k-mesh, these sums have 0.62 states per eV and atom at the Fermi level.", "The resistivity times λ is 12.7 × 10⁻¹⁶ Ω m² in the ab plane and 12.1 along c, with a harmonic mean of 12.5."]}, "run_times": {"this_property": ["r²SCAN single point with band energies, 2 runs (8 atoms, 294 k-points): 23 s (bands at 60 k-points) and 33 s (bands at 144 k-points) on 4 vCPUs (AMD EPYC).", "r²SCAN single point with band energies, 3 runs (8 atoms, 294 k-points): from 12 s (bands at 354 k-points) to 24 s (bands at 320 k-points) on 16 vCPUs (AMD EPYC), summing to 55 s.", "BoltzTraP2, band interpolation and Boltzmann transport, 3 runs (8 atoms, 6 bands): from 5 s (60 irreducible k-points) to 6 s (354 irreducible k-points) on 4 vCPUs (AMD EPYC), summing to 17 s.", "Together these used 20 vCPU-minutes."]}}